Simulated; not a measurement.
{"formula": "C8H7ClFNO", "space_group": "Cc", "property": "spin–orbit splittings at the band edges", "method": {"name": "r²SCAN with spin–orbit coupling", "program": "dft", "known_error": "In our tests on 11 semiconductors with no atom heavier than tellurium, r²SCAN's split-off energies were typically 5% under the measured ones (in Carrier and Wei, arXiv:cond-mat/0403409), while its gaps are usually too narrow, and its spin splittings have had only one test against measurement (Sakano et al., arXiv:1205.3005)."}, "notes": ["The bands, and so the gap, were made self-consistent with spin–orbit coupling, with no atom moved.", "Coordinates of k are in the reciprocal axes of the conventional cell.", "The remaining notes are on the crystal's structure and ground state.", "In a crystal of molecules, the gap in r²SCAN+rVV10 was typically 35 to 45% narrower than by G₀W₀ in our tests."], "values": {"r²SCAN_gap_without_the_coupling_eV": 3.84, "r²SCAN_gap_with_the_coupling_eV": 3.84, "valence_top_at": "near k = (0.5, 0.17, 0.17)", "conduction_bottom_at": "near k = (0.35, 0.06, −0.04)", "valence_spin_splitting_meV": 0, "conduction_spin_splitting_meV": 0}, "structure": {"cell": {"a": 4.595, "b": 20.03, "c": 8.528, "beta": 94.88}, "sites": [["C", "4a", 0, 0.0221, 0], ["C", "4a", 0.0283, 0.1215, 0.8502], ["C", "4a", 0.0849, 0.2586, 0.5021], ["C", "4a", 0.1837, 0.1987, 0.4104], ["C", "4a", 0.2252, 0.043, 0.1064], ["C", "4a", 0.2608, 0.1435, 0.9537], ["C", "4a", 0.3575, 0.1043, 0.0833], ["C", "4a", 0.3959, 0.4393, 0.3732], ["H", "4a", 0.0379, 0.3794, 0.6634], ["H", "4a", -0.0017, 0.166, 0.3781], ["H", "4a", 0.2765, 0.2148, 0.3031], ["H", "4a", 0.2177, 0.457, 0.2929], ["H", "4a", 0.2973, 0.0115, 0.2053], ["H", "4a", 0.3298, 0.2213, 0.8032], ["H", "4a", 0.4544, 0.3479, 0.2496], ["O", "4a", 0.1711, 0.2704, 0.6401], ["N", "4a", 0.3925, 0.2037, 0.9139], ["Cl", "4a", 0.4532, 0.1506, 0.5204], ["F", "4a", 0.3764, 0.4617, 0.0187]], "relaxed_in": "r²SCAN+rVV10", "starting_structure": "a measured one from the Crystallography Open Database"}, "ground_state": {"method": "r²SCAN+rVV10", "program": "dft", "energy_above_hull_meV_per_atom": 285, "magnetic_order": "none"}, "notes_on_the_results": {"notes": ["Without the coupling, neither edge is a threefold level that lies clear of the other bands, so no split-off energy is given.", "Spins at the valence edge: the band's two branches lie within 1 meV of each other. The edge lies 0.162 Å⁻¹ from the zone-boundary point k = (0.5, 0.5, 0), where time reversal makes them meet, and 2.7 meV higher than the band there. That is more than the splitting, so the edge has been moved by something else, and no linear coefficient describes it.", "Spins at the conduction edge: the band's two branches lie within 1 meV of each other. The edge is a valley away from the k-points at which time reversal makes them meet, so it has no linear coefficient.", "The remaining notes are on the crystal's structure and ground state.", "Its volume ends 7% smaller than in the measured structure from which it began. The calculation leaves out thermal and zero-point expansion."]}, "run_times": {"this_property": ["r²SCAN single point, 2 runs (38 atoms): 10 s (36 k-points) and 25 s (108 k-points) on 16 vCPUs (Intel Xeon).", "r²SCAN single point with band energies, 3 runs (38 atoms, 36 k-points): from 14 s (bands at 10 k-points) to 28 s (bands at 81 k-points) on 16 vCPUs (Intel Xeon), summing to 63 s.", "r²SCAN+SOC single point with band energies (38 atoms, 36 k-points, with a search for the band edges over many further k-points): 69 s on 16 vCPUs (AMD EPYC).", "Together these used 45 vCPU-minutes."]}}